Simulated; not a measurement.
{"title": "HBr splitting its H–Br bond, from starts over GaBr and O, on bare amorphous InGaZnO₄ (after 1 HBr)", "sort": "a cation's further halogenation", "process": "chemical etching, by neutral molecules or atoms in a vacuum, with no ions, light or solvent", "equation": "*GaBr + *O + HBr(g) → *GaBr–Br + *O–H", "notation": "A star marks an atom that is bound to the rest of the solid, a dot a dangling bond, and (g) one molecule or atom in the gas. A cation is written with every halogen that touches it, shared ones included, and without its other anions, so that isn't its valence.", "surface": "bare amorphous InGaZnO₄. The surface had already been through *Ga + *O + HBr(g) → *Ga–Br + *O–H. Each earlier step gave the lowest such product that a search found, whatever its barrier.", "molecules": ["HBr, hydrogen bromide"], "series": [{"series": "A molecule parts over two of the surface's atoms (the etchant: HBr; the proton's relay: none; the earlier steps: 1 × HBr on one cation; the atoms to which its halves are drawn: a cation and O)", "what_changes": "the surface and its site", "here": "bare amorphous InGaZnO₄; Ga and O"}, {"series": "A molecule parts over two of the surface's atoms (the etchant: HBr; the proton's relay: none; the surface: bare amorphous InGaZnO₄; the atoms to which its halves are drawn: Ga and O; the earlier steps' gas: HBr)", "what_changes": "the number of earlier steps on that atom", "here": "1"}, {"series": "A molecule parts over two of the surface's atoms (the etchant: HX; the proton's relay: none; the surface: bare amorphous InGaZnO₄; the earlier steps: 1 × HX on one Ga; the atoms to which its halves are drawn: Ga and O)", "what_changes": "the halogen X", "here": "Br"}], "method": {"slab": "The slab was cut from a glass that the learned potential PET-MAD-S 1.6 quenched from the melt, and that r²SCAN+rVV10 relaxed to zero stress. Its lower part is held, and carries three split water molecules. That potential placed the water, and annealed the slab, and r²SCAN+rVV10 then chose among several forms. For this record DFT relaxed all but the 49 held atoms of the slab's 95 (Ga₁₂In₁₂Zn₁₂H₇O₅₁Br), in a periodic cell of 10.83 by 10.76 Å at 88° (1.16 nm²) that is 27.5 Å high. The cell's sides and the held atoms' places were set beforehand, with our DFT code, another plane-wave PAW code.", "dft": "Plane-wave PAW DFT in VASP 6.6.1, with a cutoff of 500 eV, the Γ point alone, Gaussian smearing of 0.01 eV and a dipole correction. Each gas is one molecule in a box, at the same cutoff. The PAW datasets are VASP's Br_GW, Ga_d, H_GW, In_d, O_GW_new and Zn_GW, whose projectors are applied in real space on slabs. Structures were converged on r²SCAN+rVV10's own forces, to 0.03 eV/Å unless a doubt says otherwise, by our optimiser, in which a learned potential only chooses the next point. Each energy is then a single point from a fresh start, with its total moment held at a whole number. Where a closed shell on a slab had orbitals that polarise easily, or a narrow gap, a start with opposed moments was tried too, and a triplet if that won, if the gap was narrow or, in r²SCAN+rVV10, if one atom had filled and empty levels close together. A molecule with a small gap was tried at other total moments. Other methods began from r²SCAN+rVV10's moments, and on a slab kept an open shell's total. The lowest state is given, and that search can miss a lower one. The values in HSE06-D3(BJ), rev-vdW-DF2 and RPBE are such single points on r²SCAN+rVV10's structures, and not those methods' own minima or saddles. RPBE has no dispersion term, so can put a state that dispersion binds, as it does a large adsorbed molecule, far too high. Short launches in RPBE start each run, seed its spins, and print the charges of r²SCAN+rVV10's orbitals, which they then hold still. Their energies and forces, of which VASP can warn, aren't used. HSE06's exact exchange is on VASP's coarser grid (PRECFOCK = Fast), which by an estimate puts about 1% of such cases off by 0.02 to 0.05 eV, or over 10% of a small value.", "search": "Paths were searched with the potential PET-MAD (PET-MAD-S 1.6, learned from r²SCAN without spin), with D3(BJ) added. From 3 choices of reacting atoms it relaxed 99 poses with the bonds half made, tried to climb from 11 of them to saddles, and drove the bonds from 26 other starts, and found 3 paths, repeats included. One of the lowest paths was then tried in DFT. Each saddle has a negative curvature in DFT, and was followed down on both sides. A lower path, or another reaction altogether, may exist. Any barrier between the gas and the path's start wasn't searched for in DFT. Beside those counts, a second search from 25 new starts, with another learned potential, offered DFT no further path.", "zero_point_terms": "They are harmonic, from the vibrations of 9 atoms at and around the reacting bonds, with all the others held. DFT's are from central differences of 0.03 Å, which soften the turning of an X–H, so that a free H₂'s or HF's reads up to about 200i cm⁻¹. "}, "known_errors": ["This sort of step hasn't been checked against measurements. Where 17 saddles from the same search were set against experiments, mostly for small molecules on silicon and metals, r²SCAN+rVV10's energy from the gas was off by 0.38 eV on average (70% of their mean size), and too low in 16. These checks, and any counts of repeated searches, are from calculations in our DFT code, another code. The quickest 26 of 28 steps that were searched afresh in both codes had the same sort of outcome, though in one a search found only a part of the path. Their r²SCAN+rVV10 barriers and other energies differed by a mean 0.018 eV (under 2%), and by at most 0.05 eV but for two reaction energies (0.13 and 0.28 eV), whose searches probably found different products. The other 2 weren't compared.", "In a random 44 steps with a whole barrier, a harder search from another seed moved that by a mean 0.04 eV (3%), and lowered no highest saddle by over 0.05 eV, but in two it found only a barrier 0.3 or 0.5 eV (5 or 48%) higher. Of eight with a partial or stray path, it lowered one by 1.05 eV (75% of those barriers' mean). Of 11 with no barrier, it gave a saddle in one. ", "Energies are electronic ones, extrapolated to no smearing, with no zero-point, thermal or entropy terms and no spin–orbit coupling. They hold for this slab and coverage, and the slab's size wasn't varied for this case.", "A surface that earlier steps prepared may not be in its lowest form. "], "doubts": ["This is one patch of 1.2 nm² of one glass, whose sites differ from each other and from other patches'.", "Some of these results are doubtful; see the notes after them."], "reacting_bonds": {"mechanism_searched": "The molecule's Br goes to Ga. Its H is drawn towards O, but may end elsewhere.", "site_and_mechanism": "over two bonded atoms", "bonds_to_form": ["Ga83–Br96"], "bonds_to_break": ["Br96–H97"], "pairs_that_the_search_drew_together": ["O78–H97"], "bonds_free_to_break_or_stay": ["Ga83–O78"]}, "outcome": "No stable product was found. The atoms had to be dragged into the product's bonding, and fell out of it when they were let go. Any saddle among the states only leads to an intermediate on the way.", "values": [{"quantity": "barrier", "definition": "The step has no stable product, and so no barrier.", "eV": null}, {"quantity": "adsorption energy", "definition": "The energy of the adsorbed complex less that of the reactants apart. It's negative where the gas binds, before it reacts. Only places near the reacting sites were searched.", "eV": {"r²SCAN+rVV10": -0.9, "HSE06-D3(BJ)": -0.89, "rev-vdW-DF2": -0.8, "RPBE": -0.33}, "agreement": "The slab's 3 methods with dispersion agree on the sign, and span 0.10 eV, or 11% of r²SCAN+rVV10's value. RPBE, without dispersion, has the same sign as r²SCAN+rVV10.", "zero_point_term_to_add_eV": {"r²SCAN+rVV10": 0.03}}], "notes": ["No rate is given, since the barrier or the vibrations that were calculated don't support one."], "states": {"about": "All of these are r²SCAN+rVV10's, unless a key names another method. An atom's number is its place in the cell, and a bonded neighbour is any atom within about 1.3 times the sum of the covalent radii, which at a saddle can be a mere contact. Energies count from the surface before the step, with any arriving gas far away. An imaginary wavenumber is from DFT's curvature along a direction that the optimiser's model gave, so its size is roughly a lower limit. Stiff vibrations are the harmonic ones above 1300 cm⁻¹, of the atoms around the reacting bonds alone. A slab's gap and edges are those of the whole thin slab at its k-points, surface states and underside included, so they aren't the material's own. Where a molecule has no bound empty level, its LUMO is a state of its box. The dipole is the whole cell's, and is positive where its positive end is on top. Bader's charges are from VASP's smooth valence density, in basins that critic2 found, and in tests lay up to 0.23 e from those of our DFT code (about 6% of Si's, and 10% of H's). ", "in_order": [{"state": "the surface before the step", "is": "a minimum", "lengths_Å": {"Ga83–O78": 1.86}, "bonded_neighbours_Å": {"O78": "Ga83 1.86, Ga58 1.91, Zn60 1.89", "Ga83": "O71 1.83, O78 1.86, O67 1.87, Br94 2.28"}, "bader_charges_e": {"O78": -1.27, "Ga83": 1.73}, "gap_eV": {"r²SCAN+rVV10": 1.82, "HSE06-D3(BJ)": 2.85}, "band_edges_from_the_vacuum_eV": {"r²SCAN+rVV10": {"highest_filled": -7.39, "lowest_empty": -5.57}, "HSE06-D3(BJ)": {"highest_filled": -8.16, "lowest_empty": -5.31}}, "dipole_e_Å": -1.4}, {"state": "the arriving gas", "is": "a molecule of HBr", "lengths_Å": {"Br96–H97": 1.42}, "stiff_vibrations_per_cm": [2650], "bonded_neighbours_Å": {"Br96": "H97 1.42", "H97": "Br96 1.42"}, "bader_charges_e": {"Br96": -0.13, "H97": 0.13}, "homo_lumo_gap_eV": {"r²SCAN+rVV10": 6.77, "HSE06-D3(BJ)": 7.31}}, {"state": "the adsorbed complex", "is": "a minimum off the path, the lowest that was found with the gas whole, which may lie at another site", "energy_eV": -0.9, "lengths_Å": {"Br96–H97": 1.53, "Br96–Zn62": 2.52, "H97–Br94": 2.03}, "stiff_vibrations_per_cm": [1581], "bonded_neighbours_Å": {"Zn62": "O74 1.90, O71 1.92, O80 2.00, Br96 2.52", "Br94": "Ga83 2.32", "Br96": "H97 1.53, Zn62 2.52", "H97": "Br96 1.53"}, "bader_charges_e": {"Zn62": 1.25, "Br94": -0.43, "Br96": -0.27, "H97": 0.27, "sum over the atoms from the gas": 0.0}, "gap_eV": {"r²SCAN+rVV10": 1.92, "HSE06-D3(BJ)": 2.99}, "dipole_e_Å": -0.97, "other_bonds_since_the_reactants": "Zn62–Br96 formed"}, {"state": "the path's start", "is": "a minimum", "energy_eV": -0.65, "lengths_Å": {"Ga83–Br96": 4.09, "Br96–H97": 1.45, "O78–H97": 3.44, "Ga83–O78": 1.87}, "other_bonds_since_the_reactants": "O66–Ga83 formed"}, {"state": "the saddle", "is": "a saddle", "energy_eV": -0.37, "lengths_Å": {"Ga83–Br96": 3.9, "Br96–H97": 1.43, "O78–H97": 2.22, "Ga83–O78": 1.89}, "angles_deg": {"H97–Br96–Ga83": 21, "O78–Ga83–Br96": 66}, "imaginary_wavenumber_per_cm": 278, "stiff_vibrations_per_cm": [2487], "bonded_neighbours_Å": {"O78": "Ga83 1.89, Ga58 1.91, Zn60 1.89", "Ga83": "O71 1.85, O78 1.89, O67 2.02, O66 2.05, Br94 2.38", "Br96": "H97 1.43", "H97": "Br96 1.43"}, "bader_charges_e": {"O78": -1.27, "Ga83": 1.82, "Br96": -0.14, "H97": 0.13, "sum over the atoms from the gas": -0.01}, "gap_eV": {"r²SCAN+rVV10": 1.8, "HSE06-D3(BJ)": 2.72}, "dipole_e_Å": -0.98, "other_bonds_since_the_reactants": "O66–Ga83 formed"}, {"state": "intermediate 1", "is": "a minimum", "energy_eV": -1.39, "lengths_Å": {"Ga83–Br96": 3.44, "Br96–H97": 2.54, "O78–H97": 0.98, "Ga83–O78": 2.14}, "stiff_vibrations_per_cm": [3427], "bonded_neighbours_Å": {"O78": "H97 0.98, Zn60 1.99, Ga58 2.07, Ga83 2.14", "Ga83": "O71 1.83, O66 1.93, O67 1.95, O78 2.14, Br94 2.37", "Br96": "Ga81 2.39", "H97": "O78 0.98"}, "bader_charges_e": {"O78": -1.3, "Ga83": 1.81, "Br96": -0.56, "H97": 0.65, "sum over the atoms from the gas": 0.09}, "gap_eV": {"r²SCAN+rVV10": 1.81, "HSE06-D3(BJ)": 2.86}, "dipole_e_Å": -1.14, "other_bonds_since_the_reactants": "O66–Ga83 and Ga81–Br96 formed"}, {"state": "the path's end", "is": "no minimum, but the point to which the atoms were dragged", "energy_eV": -1.67, "lengths_Å": {"Ga83–Br96": 2.96, "Br96–H97": 2.9, "O78–H97": 0.98, "Ga83–O78": 2.29}, "other_bonds_since_the_reactants": "Zn62–O66, O66–Ga83 and Ga81–Br96 formed, and O66–Ga81 parted"}]}, "structures": {"about": "Positions in Å of the reacting groups and the atoms that hold them, with the vacuum along +z. The minima and saddles are r²SCAN+rVV10's. The slab is periodic in its plane, so two bonded atoms may be printed a cell apart.", "the path's start": "Ga58 7.10 7.56 13.15; Zn60 3.86 8.39 14.40; O66 7.44 7.75 17.07; O67 8.20 7.94 14.70; O71 7.55 10.63 15.10; O78 5.73 8.37 14.20; Ga83 6.77 9.03 15.61; Br94 5.09 9.94 17.07; Br96 4.13 6.25 17.05; H97 4.17 7.69 17.19", "the saddle": "Ga58 7.10 7.55 13.15; Zn60 3.88 8.55 14.33; O66 7.62 7.92 17.10; O67 8.22 7.91 14.69; O71 7.65 10.64 15.00; O78 5.76 8.36 14.24; Ga83 6.85 9.09 15.60; Br94 5.17 10.02 17.00; Br96 4.83 5.94 16.70; H97 5.15 7.16 16.01"}, "notes_on_the_results": {"doubts": ["By the path's start O66 has already moved by over 1 Å, with O66–Ga83 formed. No saddle was located for that, and one may lie higher."]}, "run_times": ["search for the lowest product with the learned potential PET-MAD and D3(BJ), 2 runs (95 to 97 atoms): 346 to 393 s each on 16 vCPUs (AMD EPYC, Intel Xeon).", "r²SCAN+rVV10 relaxation in VASP, with the learned potential PET-MAD choosing the steps, 8 runs (93 to 97 atoms): 788 to 2,719 s each on 32 vCPUs (AMD EPYC, Intel Xeon).", "r²SCAN+rVV10 single point in VASP, after a rough start in RPBE, 12 runs (93 to 97 atoms): 612 to 1,158 s each on 32 vCPUs (AMD EPYC).", "r²SCAN+rVV10 relaxation of a molecule in VASP, with the learned potential PET-MAD choosing the steps (2 atoms): 61 s on 8 vCPUs (AMD EPYC).", "r²SCAN+rVV10 single point of a molecule in VASP, after a rough start in RPBE (2 atoms): 95 s on 8 vCPUs (AMD EPYC).", "relaxations with the learned potential PET-MAD and D3(BJ) (95 atoms): 226 s on 8 vCPUs (AMD EPYC).", "search for the step's paths with the learned potential PET-MAD and D3(BJ) (97 atoms): 5,868 s on 16 vCPUs (AMD EPYC).", "starts for a second search with the learned potential PET-MAD and D3(BJ) (97 atoms): 278 s on 8 vCPUs (AMD EPYC).", "searches for saddles and their ends with a learned potential, and not DFT (97 atoms): 128 s on one shared H100.", "r²SCAN+rVV10 search for saddles and their ends in VASP, with the learned potential PET-MAD choosing the steps (97 atoms): 10,250 s on 32 vCPUs (AMD EPYC).", "rev-vdW-DF2 single point of a molecule in VASP, after a rough start in RPBE (2 atoms): 32 s on 8 vCPUs (AMD EPYC).", "RPBE single point of a molecule in VASP, after a rough start in RPBE (2 atoms): 15 s on 8 vCPUs (AMD EPYC).", "HSE06-D3(BJ) single point of a molecule in VASP, after a rough start in RPBE (2 atoms): 23 s on 8 vCPUs (AMD EPYC).", "rev-vdW-DF2 single point in VASP, after a rough start in RPBE, 4 runs (95 to 97 atoms): 1,160 to 2,984 s each on 16 vCPUs (AMD EPYC, Intel Xeon).", "RPBE single point in VASP, after a rough start in RPBE, 4 runs (95 to 97 atoms): 341 to 1,063 s each on 16 vCPUs (AMD EPYC, Intel Xeon).", "HSE06-D3(BJ) single point in VASP, after a rough start in RPBE, 4 runs (95 to 97 atoms): 1,152 to 1,346 s each on 32 vCPUs (AMD EPYC, Intel Xeon).", "r²SCAN+rVV10 force constants by finite differences in VASP, 4 runs (95 to 97 atoms): 6,172 to 7,066 s each on 32 vCPUs (AMD EPYC).", "r²SCAN+rVV10 force constants by finite differences in VASP (2 atoms): 238 s on 8 vCPUs (AMD EPYC)."]}